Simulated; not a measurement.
{"formula": "Hf4NiPt", "space_group": "I422", "property": "relaxed structure and formation energy", "method": {"name": "r²SCAN", "program": "dft", "known_error": "On alloys and other crystals with few anions or none in our tests, it missed measured formation enthalpies by 0.05 eV per atom and volumes by 1.5% on average. Its competing phases and elements may have used any of our builds. Put on one zero, their energies agreed within 0.13 meV per atom in nine of ten, but about one magnetic run in fifty ended in another state."}, "notes": ["A learned potential took the relaxation's first steps, and DFT finished it. No distortion of lower symmetry was looked for, except any that an order of spins or orbitals brings, so the crystal may be unstable against one.", "The values with spin–orbit coupling rest on a further run, with no atom moved. All the others leave it out.", "The hull is built from a list of measured and predicted phases of these elements, in the same method. Most of those were relaxed by a learned potential and then loosely by DFT, which in a few left the potential's cell as it was.", "In our tests the cohesive energies of 22 transition metals missed by 0.4 eV per atom on average, and a compound carries its elements' errors in proportion.", "The states at the Fermi level are averaged over about 0.1 eV.", "The formation energy is relative to hcp Hf, ferromagnetic fcc Ni and fcc Pt.", "Our list of phases has no other structure of this formula, so none was compared."], "structure": {"cell": {"a": 6.521, "c": 5.29}, "sites": [["Hf", "8j", 0.1615, 0.6615, 0.25], ["Ni", "2a", 0, 0, 0], ["Pt", "2b", 0, 0, 0.5]], "relaxed_in": "r²SCAN", "before_relaxation": {"source": "a calculated one from the Alexandria database", "space_group": "I422", "cell": {"a": 6.558, "c": 5.297}, "sites": [["Hf", "8j", 0.1607, 0.6607, 0.25], ["Ni", "2a", 0, 0, 0], ["Pt", "2b", 0, 0, 0.5]]}}, "values": {"formation_energy_eV_per_atom": -0.565, "energy_above_hull_meV_per_atom": 25, "cohesive_energy_eV_per_atom": 6.53, "band_gap_eV": 0.0, "states_at_fermi_level_per_eV_per_atom": 0.75, "unenhanced_sommerfeld_coefficient_mJ_per_K2_per_mol_of_atoms": 1.76, "density_g_per_cm3": 14.29, "volume_Å3_per_atom": 18.75, "magnetic_order": "none", "formation_energy_with_spin_orbit_eV_per_atom": -0.573, "band_gap_with_spin_orbit_eV": 0.0, "states_at_fermi_level_with_spin_orbit_per_eV_per_atom": 0.81, "dimensions_of_bonding": 3, "is_polar": false, "nearest_neighbours_Å": {"Ni–Pt": 2.64, "Hf–Ni": 2.78}, "neighbours": {"Hf": "2 Ni at 2.78 Å, 2 Pt at 2.78 Å and 11 Hf at 2.98 to 3.46 Å", "Ni": "2 Pt at 2.64 Å and 8 Hf at 2.78 Å", "Pt": "2 Ni at 2.64 Å and 8 Hf at 2.78 Å"}, "lowest_mixture_of_other_formulas": [{"formula": "Hf2Pt", "space_group": "Fd-3m", "share_of_atoms": 0.5, "formation_energy_eV_per_atom": -0.846, "structure_is_by_analogy": true}, {"formula": "HfNi", "space_group": "Cmcm", "share_of_atoms": 0.333, "formation_energy_eV_per_atom": -0.5, "structure_is_from": "the Materials Project"}, {"formula": "Hf", "share_of_atoms": 0.167}], "energy_above_that_mixture_meV_per_atom": 25}, "notes_on_the_results": {"notes": ["The relaxed crystal is itself among the listed phases, one from Alexandria.", "No lower state came from starting with parallel or opposed spins."]}, "run_times": {"relaxation_and_ground_state": ["The learned potential PET-OMat, first guess at the structure, which DFT may not use (6 atoms): 8 s on 4 vCPUs (AMD EPYC).", "r²SCAN single point, 12 runs: from 10 s (6 atoms, 7×7×7 k-mesh, light settings) to 59 s (12 atoms, 160 k-points, spin-polarised, light settings) on 4 vCPUs (AMD EPYC), summing to 5.7 min.", "r²SCAN relaxation (6 atoms, 7×7×7 k-mesh, 5 steps): 20 s on 4 vCPUs (AMD EPYC).", "r²SCAN single point with band energies (6 atoms, 360 k-points, bands at 216 k-points): 30 s on 4 vCPUs (AMD EPYC).", "r²SCAN single point with density of states (6 atoms, 6×6×6 k-mesh, 12×12×12 k-mesh for the density of states): 21 s on 4 vCPUs (AMD EPYC).", "r²SCAN+SOC single point with density of states (6 atoms, 6×6×6 k-mesh, 12×12×12 k-mesh for the density of states): 28 s on 16 vCPUs (AMD EPYC).", "Together these used 35 vCPU-minutes."]}}